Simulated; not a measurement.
{"formula": "C13H11NO4", "space_group": "P-1", "property": "band gap under pressure", "method": {"name": "r²SCAN+rVV10, from cells of slightly less and more volume with the shape and atoms relaxed, at 0 K", "program": "dft", "known_error": "In our tests of r²SCAN on nine mostly stiff crystals without moments, the gap's dE/d ln V was on average 1.0 eV from the measured one and its dE/dP 7 meV per GPa, though a soft crystal's error per GPa can be many times that."}, "notes": ["Its molecules, chains or layers are only weakly bound to one another, so the modulus, and any slope per GPa, is rough.", "The remaining notes are on the crystal's structure and ground state.", "In a crystal of molecules, the gap in r²SCAN+rVV10 was typically 35 to 45% narrower than by G₀W₀ in our tests."], "structure": {"cell": {"a": 5.399, "b": 7.153, "c": 14.988, "alpha": 95, "beta": 95.31, "gamma": 111.32}, "sites": [["C", "2i", -0.0177, 0.1611, 0.3725], ["C", "2i", 0.0618, 0.3347, 0.8984], ["C", "2i", 0.1674, 0.7278, 0.6474], ["C", "2i", 0.1671, 0.2136, 0.4569], ["C", "2i", 0.1713, 0.9453, 0.3731], ["C", "2i", 0.2454, 0.2902, 0.966], ["C", "2i", 0.2628, 0.7773, 0.3553], ["C", "2i", 0.3466, 0.7432, 0.7272], ["C", "2i", 0.3958, 0.8857, 0.8043], ["C", "2i", 0.3166, 0.2566, 0.1209], ["C", "2i", 0.3579, 0.3968, 0.1962], ["C", "2i", 0.4744, 0.6031, 0.7283], ["C", "2i", 0.4363, 0.1141, 0.1201], ["H", "2i", 0.0466, 0.2467, 0.8334], ["H", "2i", 0.1338, 0.6926, 0.0805], ["H", "2i", 0.1569, 0.4954, 0.8913], ["H", "2i", 0.144, 0.6062, 0.5945], ["H", "2i", 0.1285, 0.6695, 0.2999], ["H", "2i", 0.267, 0.7033, 0.4158], ["H", "2i", 0.3005, 0.9954, 0.8045], ["H", "2i", 0.2645, 0.5069, 0.1934], ["H", "2i", 0.4359, 0.4924, 0.6692], ["H", "2i", 0.4677, 0.834, 0.3381], ["H", "2i", 0.3999, 0.0051, 0.0611], ["O", "2i", 0.1473, 0.2651, 0.047], ["O", "2i", 0.2235, 0.3435, 0.5204], ["O", "2i", 0.2858, 0.0701, 0.4533], ["O", "2i", 0.4598, 0.2831, 0.9538], ["N", "2i", -0.0026, -0.0095, 0.3241]], "relaxed_in": "r²SCAN+rVV10", "starting_structure": "a measured one from the Crystallography Open Database"}, "values": {"gap_slope_with_pressure_meV_per_GPa": -85.3, "gap_slope_with_log_volume_eV": 1.02, "least_direct_gap_slope_with_log_volume_eV": 1.02, "hydrostatic_bulk_modulus_GPa": 12.0}, "ground_state": {"method": "r²SCAN+rVV10", "program": "dft", "energy_above_hull_meV_per_atom": 227, "band_gap_eV": 2.29, "magnetic_order": "none"}, "notes_on_the_results": {"notes": ["With 2% less and more volume (steps of 0.02 in ln V), and the shape and atoms relaxed, the pressure changes by +0.26 and −0.22 GPa, which is a bulk modulus of 12.0 GPa. Each 1% of volume changes a by 0.37%, b by 0.24% and c by 0.25%, and the angles too.", "The r²SCAN+rVV10 gap changes by −21 meV when squeezed and by +20 meV when stretched, so dE/d ln V is 1.02 eV and dE/dP is −85.3 meV per GPa.", "The least direct gap changes by −21 meV when squeezed and by +20 meV when stretched, so its dE/d ln V is 1.02 eV and its dE/dP is −85.0 meV per GPa.", "The remaining notes are on the crystal's structure and ground state.", "Its volume ends 10% smaller than in the measured structure from which it began. The calculation leaves out thermal and zero-point expansion."]}, "run_times": {"this_property": ["r²SCAN+rVV10 relaxation in a fixed cell, 11 runs (58 atoms, 80 k-points): from 28 s (1 step) to 6.2 min (12 steps) on 16 vCPUs (Intel Xeon), summing to 23 min.", "r²SCAN+rVV10 single point with band energies, 3 runs (58 atoms, 24 k-points): from 26 s (bands at 58 k-points) to 27 s (bands at 57 k-points) on 16 vCPUs (Intel Xeon), summing to 79 s.", "Together these used 6.6 vCPU-hours."]}}